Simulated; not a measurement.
{"formula": "La3As5O12", "space_group": "I-43m", "property": "refractive index and optical absorption", "method": {"name": "r²SCAN by independent particles, moved to HSE06's gap, without excitons, local fields, phonons or spin–orbit coupling", "program": "dft", "known_error": "In our tests on 54 crystals with direct gaps over 1.2 eV, it missed the refractive index measured below the gap by 3% on average, while Abbe numbers were about a quarter too high, and absorption near the edge was often only half the measured."}, "notes": ["r²SCAN misplaces the f levels of La, so the transitions from or to them are unreliable.", "Coordinates of k are in the reciprocal axes of the conventional cell.", "The remaining notes are on the crystal's structure and ground state.", "The gap in r²SCAN is typically 20 to 30% too narrow, by our tests."], "caution": "The crystal's structure or ground state is in some doubt; see the notes after the results.", "structure": {"cell": {"a": 10.937}, "sites": [["La", "12d", 0.25, 0.5, 0], ["As", "8c", 0.2556, 0.2556, 0.2556], ["As", "12e", 0.2852, 0, 0], ["O", "24g", 0.0883, 0.0883, 0.3854], ["O", "24g", 0.1421, 0.1421, 0.6745]], "relaxed_in": "r²SCAN", "starting_structure": "a guess, made by putting other elements into a known structure and scaling its cell"}, "values": {"refractive_index_at_long_wavelengths": 2.01, "electronic_permittivity": 4.05, "refractive_index_at_589_nm": 2.07, "abbe_number": 23, "onset_of_direct_absorption_at_1_per_μm_eV": 4.31, "onset_above_band_gap_eV": 0.22, "onset_of_direct_absorption_at_10_per_μm_eV": 4.61, "direct_absorption_at_589_nm_per_μm": 0, "efficiency_of_an_ideal_solar_cell_0.5_μm_thick_by_direct_absorption_percent": 0.0}, "ground_state": {"method": "r²SCAN", "program": "dft", "energy_above_hull_meV_per_atom": 88, "magnetic_order": "none"}, "notes_on_the_results": {"notes": ["Every transition is moved up by 0.76 eV, which makes the least direct gap 4.27 eV, as in HSE06. The band gap in HSE06 is 4.10 eV, and without phonons nothing is absorbed between the two.", "The transition across r²SCAN's least direct gap, at a point near k = (0.87, 0.07, 0), is forbidden or nearly so: its Kane energy 2|p|²/m is under 0.01 eV. The first transition at that point whose mean Kane energy is 1 eV or more lies 0.53 eV higher.", "Up to 11 eV, the mean ε₂, smoothed by 0.1 eV, has 5 peaks, of which the lowest in energy and the most prominent are 6.8 at 5.0 eV, 4.3 at 7.4 eV, 4.8 at 8.1 eV and 5.0 at 9.2 eV.", "The onsets share the error of HSE06's gap. In our tests on crystals other than halides to which it gave 4 to 6 eV, HSE06 missed 14 measured band gaps by 0.4 eV on average, nearly always too narrow, and 28 edges of absorption by as much, either way.", "The remaining notes are on the crystal's structure and ground state.", "Another structure of this formula, one built by analogy with a form of Gd₃As₅O₁₂, in space group R3m, lies 14 meV per atom below the crystal."]}, "run_times": {"this_property": ["HSE06 single point with band energies (40 atoms, 2×2×2 k-mesh, bands at 3 k-points): 47 s on 16 vCPUs (AMD EPYC).", "r²SCAN single point with independent-particle optics (40 atoms, 3×3×3 k-mesh, 385 bands, k·p interpolation between the k-points): 2.5 min on 4 vCPUs (AMD EPYC).", "r²SCAN single point with independent-particle optics (40 atoms, 3×3×3 k-mesh, 1 k-point for the optics, 146 empty bands): 77 s on 4 vCPUs (AMD EPYC).", "Together these used 28 vCPU-minutes."]}}